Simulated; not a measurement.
{"material": "amorphous SiO₂/largely crystalline HfO₂ with an oxide layer of Eu", "family": "dipole layers between amorphous silica and largely crystalline hafnia", "design": {"dopant": "Eu", "codopant": null, "share": 50}, "added_cations_1e14_per_cm2": {"Eu": 7.26}, "method": "Learned potentials made this structure. NEP89 quenched the two films, and PET-MAD relaxed them, and then, with every mass set to 25 u, melted the middle of the stack at 5000 K, held it at 3200 K for 4.5 ps, cooled it to 1400 K in 9 ps and then to 100 K, and relaxed it. r²SCAN in VASP at 420 eV (PAW, Γ point, dipole correction) then relaxed it for up to 12 steps, towards 0.12 eV/Å. Atoms tagged 0 stayed where the potentials put them, and those tagged 2 moved as one body. A threshold shift is the vacuum step of a blank, which is the same stack with a layer of HfO₂, less this stack's. The learned potential is poor for open 4f shells, so it melted Y in place of Eu, and only the DFT relaxation tells the two apart. There Eu is trivalent, with its 4f electrons held in the core, so their levels are left out of the gap. Our DFT code has no PAW file of Eu, Gd or Yb with 4f in the core, so VASP calculated these cells. The undoped ones are our DFT code's.", "check_against_measurements": "This method missed its check: for six elements, differences between mean shifts were 0.32 V off, where 0.25 was allowed and predicting no change gives 0.44. That supports a large change's direction, and not its size. The other quantities are unchecked. No measured shift was compared for Eu.", "limits": "There is no silicon channel, gate metal or fixed charge, and the layer was put at the interface by hand. The potentials have no explicit long-range electrostatics. PET-MAD's energies favour large dipoles more than r²SCAN's do, so it probably exaggerates differences between layers. The slab's free faces can set its gap. The melt's height is fixed by an assumed volume for each oxide, which the added thickness mostly repeats.", "note": "This is one small glass. Its step scatters from glass to glass by 0.6 to 1.2 V, depending on the layer, so only the mean of many is a prediction. A state's shares are of its weight inside VASP's PAW spheres, and another division would give other shares.", "zero_of_the_shifts": "The blank only adds HfO₂ to HfO₂, which should shift nothing, yet its vacuum step lies 0.26 ± 0.05 V from that of the stack with no layer, for an unknown cause. So the zero of these shifts is unsure by about that much, and those from the blank were mostly more negative than the measured ones.", "threshold_shift_of_all_cells_V": {"mean": -0.406, "standard_error": 0.071, "cells": 128, "mean_from_the_stack_with_no_layer": -0.141}, "r2SCAN": {"vacuum_step_hafnia_less_silica_eV": -1.353, "slab_gap_eV": 4.079, "highest_filled_state_shares": {"O": 0.97, "Si": 0.01, "Hf": 0.0, "Eu": 0.02}, "lowest_empty_state_shares": {"O": 0.15, "Si": 0.0, "Hf": 0.84, "Eu": 0.01}, "threshold_shift_V": 0.086, "largest_force_left_eV_per_angstrom": 0.303, "dopants": {"Eu": {"effective_coordination_number": 5.4, "oxygen_bond_angstrom": 2.31, "share_of_its_oxygens_on_Si": 0.38, "share_of_its_oxygens_on_Hf": 0.59}}, "Si_O_Si_bridges": 41, "oxygens_on_one_Si": 14, "O_O_bonds": 0}, "structure_from_the_learned_potentials": {"cell_angstrom": [10.5, 10.5, 29.0], "elements": "O O Si O O O O O O Si Si O Si Si Si O O O Si O O O Si O O O Si Si O O Si O O O Si O Si O O Si O O O O O Si O Si O Si Si O O Si Si Si O O O O O Si O O O O Si Si O O O O Hf O O Hf Hf O O Hf O O O Hf O O O O O O O O O Hf O O O Hf Hf O O Hf O Hf O O Hf O Hf O Hf O O O Hf O Hf Hf O O O O O Hf Hf O Hf Hf Hf Hf O O O O O O Hf O O O O Hf O O Eu O Eu O O O O Eu Eu O O Eu Eu O Eu O O Eu O O", "tags": "01111011100000101111101111100001011011100010001001100011011011101101010121122121111122211211222211222111122221212111122222112112111111221122222211111111111111111111", "positions_angstrom": [[4.499, 5.243, 7.914], [1.932, 2.779, 9.721], [5.756, 4.871, 11.234], [6.239, 9.357, 13.897], [2.901, 8.248, 11.446], [5.368, 9.921, 7.744], [6.223, 3.34, 11.32], [9.411, 10.301, 10.028], [8.897, 8.86, 12.27], [0.792, 3.009, 8.565], [7.914, 2.068, 6.29], [8.447, 5.785, 8.424], [2.76, 0.124, 5.55], [0.438, 2.083, 5.78], [8.266, 6.214, 9.988], [2.792, 8.955, 5.137], [1.424, 6.6, 12.342], [9.258, 5.656, 11.113], [1.694, 7.223, 10.888], [6.764, 5.734, 10.344], [10.167, 7.428, 14.13], [0.823, 3.657, 5.395], [4.193, 8.608, 10.521], [6.147, 1.165, 9.738], [8.373, 7.856, 9.928], [8.307, 1.803, 11.248], [1.594, 2.55, 11.331], [3.788, 9.513, 7.938], [1.086, 4.467, 7.846], [6.609, 2.054, 5.285], [2.963, 7.455, 5.968], [4.702, 7.346, 9.655], [4.731, 3.863, 5.66], [6.099, 0.995, 12.351], [3.93, 5.936, 9.316], [4.02, 1.155, 5.132], [3.297, 1.418, 13.662], [0.821, 5.892, 16.362], [5.369, 9.139, 11.451], [8.201, 5.135, 6.967], [9.337, 1.757, 5.537], [6.716, 5.608, 6.398], [0.475, 1.333, 11.4], [8.079, 3.522, 6.994], [2.84, 0.066, 7.169], [6.01, 0.874, 8.16], [4.314, 4.89, 10.485], [5.057, 2.26, 5.818], [9.622, 5.495, 6.196], [9.649, 1.364, 10.46], [6.701, 1.833, 11.116], [3.342, 8.028, 7.445], [1.396, 0.926, 5.09], [5.08, 5.308, 6.385], [9.434, 8.858, 13.817], [10.389, 4.581, 16.148], [7.493, 1.018, 7.481], [4.247, 2.403, 14.508], [2.857, 2.021, 12.222], [1.676, 6.366, 5.984], [2.339, 6.354, 9.657], [5.436, 10.095, 12.751], [9.903, 2.559, 9.358], [4.261, 6.503, 5.587], [3.554, 9.698, 9.516], [10.378, 3.627, 17.483], [0.707, 5.04, 6.334], [9.413, 8.813, 10.696], [0.707, 1.94, 7.362], [0.969, 3.835, 11.986], [5.08, 1.998, 7.431], [3.915, 10.416, 13.277], [9.098, 4.6, 22.371], [3.552, 8.516, 17.72], [1.556, 8.547, 15.842], [3.846, 2.013, 23.477], [7.346, 2.014, 23.479], [6.102, 4.659, 15.69], [5.595, 5.962, 23.852], [3.788, 8.995, 19.583], [5.447, 7.351, 19.481], [2.61, 7.243, 19.893], [5.663, 9.836, 20.127], [6.544, 9.252, 15.835], [0.342, 8.736, 22.095], [9.099, 3.157, 23.901], [3.846, 8.735, 22.092], [3.593, 5.105, 15.197], [7.454, 4.25, 18.23], [3.85, 6.014, 21.893], [5.319, 2.22, 19.69], [8.847, 5.153, 15.975], [7.34, 8.734, 22.094], [9.09, 9.848, 22.378], [7.344, 6.015, 21.893], [9.091, 0.714, 23.851], [2.426, 4.378, 20.103], [0.356, 4.055, 19.373], [5.594, 9.852, 22.381], [7.35, 3.485, 22.085], [2.095, 3.155, 23.894], [0.65, 7.717, 20.012], [3.676, 0.435, 18.74], [5.097, 6.168, 14.455], [9.107, 3.943, 20.307], [0.346, 6.016, 21.892], [5.598, 4.602, 22.37], [5.594, 0.717, 23.858], [0.343, 7.259, 23.481], [7.102, 9.664, 17.872], [3.844, 7.26, 23.481], [0.291, 8.672, 18.358], [9.09, 8.403, 23.906], [7.75, 1.537, 18.907], [7.616, 3.419, 16.388], [5.638, 4.669, 20.28], [7.202, 3.167, 19.864], [0.344, 2.012, 23.475], [2.094, 5.96, 23.848], [3.848, 3.484, 22.083], [2.094, 0.713, 23.848], [0.342, 0.765, 21.892], [2.171, 0.935, 14.721], [3.248, 2.303, 19.514], [7.34, 7.259, 23.482], [6.052, 7.34, 15.923], [4.349, 3.494, 16.155], [2.094, 9.847, 22.376], [5.871, 0.81, 18.257], [7.331, 8.612, 19.586], [3.695, 7.574, 14.492], [9.103, 9.363, 20.267], [3.19, 2.81, 17.633], [4.23, 5.445, 17.8], [3.852, 0.765, 21.894], [2.094, 8.402, 23.904], [4.019, 5.762, 19.757], [0.259, 6.022, 19.12], [7.341, 0.765, 21.895], [0.346, 3.485, 22.081], [5.591, 8.406, 23.91], [2.098, 4.599, 22.37], [9.094, 5.962, 23.85], [5.597, 3.159, 23.896], [1.894, 8.539, 13.677], [1.224, 2.139, 19.61], [0.002, 1.403, 15.177], [1.891, 9.639, 20.263], [5.099, 10.469, 16.446], [5.627, 5.543, 12.698], [0.433, 8.187, 10.512], [2.7, 10.339, 16.681], [0.03, 0.342, 19.137], [8.117, 7.33, 18.297], [0.053, 10.024, 13.872], [6.446, 6.092, 17.722], [2.805, 6.84, 16.487], [8.454, 1.914, 15.575], [9.951, 7.65, 16.612], [5.916, 2.418, 16.96], [0.244, 3.736, 14.821], [10.334, 5.272, 12.922], [8.544, 9.022, 15.222], [0.667, 0.642, 17.102]]}, "structure_after_r2SCAN": {"cell_angstrom": [10.5, 10.5, 29.0], "elements": "O O Si O O O O O O Si Si O Si Si Si O O O Si O O O Si O O O Si Si O O Si O O O Si O Si O O Si O O O O O Si O Si O Si Si O O Si Si Si O O O O O Si O O O O Si Si O O O O Hf O O Hf Hf O O Hf O O O Hf O O O O O O O O O Hf O O O Hf Hf O O Hf O Hf O O Hf O Hf O Hf O O O Hf O Hf Hf O O O O O Hf Hf O Hf Hf Hf Hf O O O O O O Hf O O O O Hf O O Eu O Eu O O O O Eu Eu O O Eu Eu O Eu O O Eu O O", "tags": "01111011100000101111101111100001011011100010001001100011011011101101010121122121111122211211222211222111122221212111122222112112111111221122222211111111111111111111", "positions_angstrom": [[4.499, 5.243, 7.914], [1.949, 2.722, 9.695], [5.798, 4.857, 11.226], [6.312, 9.213, 13.837], [3.004, 8.171, 11.415], [5.368, 9.921, 7.744], [6.22, 3.315, 11.352], [9.533, 10.336, 10.115], [8.827, 8.74, 12.198], [0.792, 3.009, 8.565], [7.914, 2.068, 6.29], [8.447, 5.785, 8.424], [2.76, 0.124, 5.55], [0.438, 2.083, 5.78], [8.304, 6.238, 9.968], [2.792, 8.955, 5.137], [1.387, 6.714, 12.392], [9.33, 5.661, 11.05], [1.718, 7.214, 10.901], [6.82, 5.729, 10.365], [9.813, 7.131, 14.136], [0.823, 3.657, 5.395], [4.266, 8.57, 10.472], [6.148, 1.167, 9.738], [8.431, 7.876, 9.842], [8.318, 1.842, 11.228], [1.706, 2.616, 11.334], [3.788, 9.513, 7.938], [1.086, 4.467, 7.846], [6.609, 2.054, 5.285], [2.963, 7.455, 5.968], [4.744, 7.315, 9.589], [4.731, 3.863, 5.66], [6.211, 0.926, 12.35], [3.942, 5.912, 9.316], [4.02, 1.155, 5.132], [3.349, 1.264, 13.604], [0.789, 5.667, 16.142], [5.488, 9.093, 11.349], [8.201, 5.135, 6.967], [9.337, 1.757, 5.537], [6.716, 5.608, 6.398], [0.437, 1.554, 11.55], [8.079, 3.522, 6.994], [2.84, 0.066, 7.169], [6.01, 0.874, 8.16], [4.359, 4.874, 10.48], [5.057, 2.26, 5.818], [9.622, 5.495, 6.196], [9.69, 1.414, 10.508], [6.716, 1.822, 11.113], [3.342, 8.028, 7.445], [1.396, 0.926, 5.09], [5.08, 5.308, 6.385], [9.399, 8.645, 13.73], [10.39, 4.321, 16.068], [7.493, 1.018, 7.481], [4.198, 2.224, 14.56], [2.914, 1.907, 12.184], [1.676, 6.366, 5.984], [2.361, 6.319, 9.682], [5.576, 9.998, 12.681], [9.918, 2.57, 9.367], [4.261, 6.503, 5.587], [3.574, 9.681, 9.522], [10.506, 3.467, 17.456], [0.707, 5.04, 6.334], [9.461, 8.798, 10.675], [0.707, 1.94, 7.362], [1.344, 4.012, 11.942], [5.08, 1.998, 7.431], [4.039, 10.308, 13.167], [9.191, 4.376, 22.259], [3.607, 8.355, 17.638], [1.53, 8.363, 15.757], [3.94, 1.789, 23.364], [7.44, 1.79, 23.366], [6.118, 4.454, 15.608], [5.689, 5.738, 23.739], [3.893, 8.745, 19.504], [5.494, 7.141, 19.409], [2.691, 7.004, 19.715], [5.755, 9.623, 20.055], [6.62, 9.089, 15.768], [0.436, 8.512, 21.983], [9.192, 2.933, 23.788], [3.939, 8.511, 21.98], [3.642, 4.939, 15.14], [7.538, 3.934, 18.118], [3.944, 5.79, 21.78], [5.4, 2.024, 19.592], [8.829, 4.84, 15.936], [7.434, 8.51, 21.981], [9.184, 9.624, 22.266], [7.438, 5.791, 21.78], [9.185, 0.49, 23.738], [2.508, 4.169, 20.035], [0.46, 3.954, 19.31], [5.687, 9.628, 22.269], [7.444, 3.261, 21.972], [2.189, 2.931, 23.782], [0.729, 7.67, 19.856], [3.778, 0.214, 18.722], [5.165, 6.014, 14.465], [9.186, 3.78, 20.196], [0.44, 5.792, 21.779], [5.692, 4.378, 22.257], [5.688, 0.493, 23.745], [0.436, 7.035, 23.369], [7.184, 9.448, 17.819], [3.938, 7.036, 23.369], [0.366, 8.64, 18.237], [9.184, 8.179, 23.793], [7.886, 1.297, 18.845], [7.576, 3.174, 16.247], [5.75, 4.467, 20.178], [7.271, 2.951, 19.783], [0.438, 1.788, 23.362], [2.187, 5.736, 23.735], [3.942, 3.26, 21.97], [2.188, 0.489, 23.736], [0.436, 0.541, 21.779], [2.197, 0.593, 14.534], [3.272, 2.048, 19.479], [7.434, 7.035, 23.37], [6.232, 7.154, 15.861], [4.354, 3.354, 16.185], [2.187, 9.623, 22.264], [5.909, 0.584, 18.19], [7.407, 8.406, 19.543], [3.836, 7.467, 14.554], [9.19, 9.147, 20.179], [3.212, 2.526, 17.59], [4.306, 5.126, 17.732], [3.946, 0.541, 21.781], [2.188, 8.178, 23.791], [4.088, 5.552, 19.67], [0.41, 5.915, 18.96], [7.435, 0.541, 21.782], [0.44, 3.261, 21.968], [5.685, 8.182, 23.798], [2.192, 4.375, 22.257], [9.188, 5.738, 23.737], [5.69, 2.935, 23.784], [2.152, 8.638, 13.616], [1.257, 1.952, 19.482], [-0.098, 1.136, 14.877], [2.055, 9.356, 20.211], [5.178, 10.276, 16.414], [5.69, 5.524, 12.687], [0.485, 8.192, 10.474], [2.643, 10.204, 16.686], [-0.293, 0.398, 18.857], [8.24, 7.116, 18.33], [0.125, 9.7, 13.653], [6.575, 5.855, 17.685], [2.789, 6.636, 16.453], [8.353, 1.645, 15.434], [9.934, 7.46, 16.536], [5.908, 2.222, 16.928], [0.206, 3.456, 14.737], [10.359, 5.2, 12.915], [8.612, 9.059, 15.166], [0.554, 0.534, 16.873]]}, "run_times": ["melt and quench of 2 cells with the learned potential PET-MAD, 64 runs (164 atoms): 2,331 to 5,099 s each on 4 vCPUs (AMD EPYC, Intel Xeon).", "r²SCAN relaxation in VASP, 128 runs (164 atoms): 930 to 4,250 s each on 16 vCPUs (AMD EPYC, Intel Xeon).", "HSE06 single point in VASP, 4 runs (164 atoms): 1,273 to 1,551 s each on 16 vCPUs (AMD EPYC)."]}